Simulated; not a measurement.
{"formula": "KRu2(P2O7)2", "space_group": "P-1", "property": "relaxed structure and formation energy", "method": {"name": "r²SCAN", "program": "dft", "known_error": "On oxides and halides in our tests, it missed measured formation enthalpies by 0.07 eV per atom and volumes by 1% on average. Its competing phases and elements may have used any of our builds. Put on one zero, their energies agreed within 0.13 meV per atom in nine of ten, but about one magnetic run in fifty ended in another state."}, "notes": ["A learned potential took the relaxation's first steps, and DFT finished it. No distortion of lower symmetry was looked for, except any that an order of spins or orbitals brings, so the crystal may be unstable against one.", "The hull is built from a list of measured and predicted phases of these elements, in the same method. Most of those were relaxed by a learned potential and then loosely by DFT, which in a few left the potential's cell as it was.", "In our tests the cohesive energies of 22 transition metals missed by 0.4 eV per atom on average, and a compound carries its elements' errors in proportion.", "A label such as Ru1 counts that element's sites, in the structure's order.", "The formation energy is relative to bcc K, hcp Ru, black P (measured enthalpies usually start from red P or else from white P, which lies higher) and O₂ molecules.", "Our list of phases has no other structure of this formula, so none was compared.", "Without a U, r²SCAN can turn an insulating oxide or halide with moments into a metal.", "The calculation leaves out spin–orbit coupling, which is strong on Ru, and can change or remove the moments, and with them the order and any gap.", "r²SCAN can give a metal moments that are too large, or that the real one lacks, and can choose the wrong order."], "caution": "Some of these results are doubtful; see the notes after them.", "structure": {"cell": {"a": 4.81, "b": 7.197, "c": 7.885, "alpha": 91, "beta": 92.72, "gamma": 106.16}, "sites": [["K", "1a", 0, 0, 0], ["Ru", "1b", 0, 0, 0.5], ["Ru", "1e", 0.5, 0.5, 0], ["P", "2i", 0.0296, 0.6218, 0.754], ["P", "2i", 0.3773, 0.7583, 0.3071], ["O", "2i", 0.1024, 0.8065, 0.6594], ["O", "2i", 0.1171, 0.3565, 0.0816], ["O", "2i", 0.1821, 0.8933, 0.3071], ["O", "2i", 0.191, 0.5466, 0.359], ["O", "2i", 0.3052, 0.5607, 0.7909], ["O", "2i", 0.376, 0.1928, 0.5586], ["O", "2i", 0.4703, 0.7449, 0.1245]], "relaxed_in": "r²SCAN", "before_relaxation": {"source": "a guess, made by putting other elements into another crystal's structure, and relaxing or resizing it with learned potentials", "space_group": "P-1", "cell": {"a": 4.816, "b": 7.145, "c": 7.942, "alpha": 90.67, "beta": 92.53, "gamma": 105.8}, "sites": [["K", "1a", 0, 0, 0], ["Ru", "1b", 0, 0, 0.5], ["Ru", "1e", 0.5, 0.5, 0], ["P", "2i", 0.0274, 0.617, 0.7511], ["P", "2i", 0.3804, 0.762, 0.3037], ["O", "2i", 0.1012, 0.802, 0.6545], ["O", "2i", 0.1202, 0.3578, 0.0866], ["O", "2i", 0.192, 0.9024, 0.3082], ["O", "2i", 0.194, 0.5512, 0.3597], ["O", "2i", 0.2989, 0.5516, 0.7886], ["O", "2i", 0.3676, 0.1919, 0.5672], ["O", "2i", 0.4659, 0.7468, 0.1212]]}}, "values": {"formation_energy_eV_per_atom": -2.027, "energy_above_hull_meV_per_atom": 0, "cohesive_energy_eV_per_atom": 5.21, "band_gap_eV": 0.0, "states_at_fermi_level_per_eV_per_atom": 0.22, "unenhanced_sommerfeld_coefficient_mJ_per_K2_per_mol_of_atoms": 0.52, "density_g_per_cm3": 3.74, "volume_Å3_per_atom": 12.47, "magnetic_order": "ferromagnetic", "kind_of_order_is_decided_in_this_method": false, "net_moment_μB_per_formula_unit": 3.0, "dimensions_of_bonding": 3, "is_polar": false, "nearest_neighbours_Å": {"P–O": 1.5, "Ru–O": 1.97, "K–O": 2.53}, "neighbours": {"K": "10 O at 2.53 to 3.41 Å [6 more O at 4.08 to 4.18 Å]", "Ru1 and Ru2": "6 O at 1.97 to 2.05 Å [RuO₆ octahedron]", "P1 and P2": "4 O at 1.50 to 1.61 Å", "O1": "1 P at 1.50 Å, 1 Ru at 2.04 Å (P–O–Ru 153°) and 1 K at 3.13 Å", "O2 and O3": "1 P at 1.53 Å, 1 Ru at 1.99 to 2.03 Å (P–O–Ru 131°) and 1 K at 2.53 to 2.73 Å", "O4": "2 P at 1.60 and 1.61 Å (130° apart)", "O5 and O6": "1 P at 1.51 to 1.53 Å and 1 Ru at 1.97 to 1.98 Å (P–O–Ru 134 to 142°)", "O7": "1 P at 1.54 Å, 1 Ru at 2.05 Å (P–O–Ru 126°) and 2 K at 2.92 and 3.41 Å"}, "shortest_distances_of_other_pairs_Å": {"K–P": 3.35, "K–Ru": 3.73}, "lowest_mixture_of_other_formulas": [{"formula": "KRuP2O7", "space_group": "P2_1/c", "share_of_atoms": 0.524, "formation_energy_eV_per_atom": -2.087, "structure_is_by_analogy": true}, {"formula": "RuP2O7", "space_group": "P-1", "share_of_atoms": 0.476, "formation_energy_eV_per_atom": -1.935, "structure_is_from": "OQMD"}], "energy_above_that_mixture_meV_per_atom": -12}, "notes_on_the_results": {"notes": ["The states at the Fermi level are averaged over about 0.1 eV. Its bands overlap so little that this average may be what gives it most of them, so they and the Sommerfeld coefficient are only rough.", "Through its 6 O, each Ru shares corners with 6 P. Through its 4 O, each P shares corners with 3 Ru and 1 P (P–O–P 130°). That count leaves out K.", "The relaxed crystal is itself among the listed phases, one built by analogy with a form of NaRu₂P₄O₁₄.", "The magnetic order is undecided, since the lowest states are too close to rank with confidence.", "Any gap is under 0.05 eV, as the valence and conduction bands touch or nearly do."]}, "run_times": {"relaxation_and_ground_state": ["The learned potential PET-MAD, first guess at the structure, which DFT may not use (21 atoms): 16 s on 4 vCPUs (AMD EPYC).", "r²SCAN single point, 24 runs: from 7 s (21 atoms, 40 k-points, spin-polarised) to 2.3 min (42 atoms, 180 k-points, spin-polarised) on 16 vCPUs, summing to 14 min.", "r²SCAN relaxation, 2 runs (spin-polarised): 40 s (21 atoms, 160 k-points, 7 steps) and 3.2 min (42 atoms, 80 k-points, 9 steps) on 16 vCPUs.", "r²SCAN single point with band energies, 4 runs (21 atoms, 360 k-points, spin-polarised): from 55 s (bands at 66 k-points) to 2.2 min (bands at 492 k-points) on 16 vCPUs, summing to 6.4 min.", "Together these used 6.6 vCPU-hours."]}}